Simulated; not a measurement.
{"formula": "LiLaPaN3", "space_group": "Cmcm", "property": "spin–orbit splittings at the band edges", "method": {"name": "r²SCAN with spin–orbit coupling", "program": "dft", "known_error": "In our tests on 11 semiconductors with no atom heavier than tellurium, r²SCAN's split-off energies were typically 5% under the measured ones (in Carrier and Wei, arXiv:cond-mat/0403409), while its gaps are usually too narrow, and its spin splittings have had only one test against measurement (Sakano et al., arXiv:1205.3005)."}, "notes": ["The bands, and so the gap, were made self-consistent with spin–orbit coupling, with no atom moved.", "The crystal has an inversion, which with time reversal keeps every level twofold, so no band's spins are split.", "Coordinates of k are in the reciprocal axes of the conventional cell.", "The remaining notes are on the crystal's structure and ground state.", "Few compounds of Pa have been made, so a missing competing phase is likelier than usual.", "The gap in r²SCAN is typically 20 to 30% too narrow, by our tests.", "With spin–orbit coupling a gap in r²SCAN is usually too narrow, so it needn't be nearer the real one than the gap without."], "structure": {"cell": {"a": 3.547, "b": 11.116, "c": 8.757}, "sites": [["Li", "4c", 0, 0.4727, 0.25], ["La", "4c", 0, 0.7376, 0.25], ["Pa", "4a", 0, 0, 0], ["N", "4c", 0, 0.0771, 0.25], ["N", "8f", 0, 0.3799, 0.0642]], "relaxed_in": "r²SCAN", "starting_structure": "a calculated one from the Alexandria database"}, "values": {"r²SCAN_gap_without_the_coupling_eV": 1.43, "r²SCAN_gap_with_the_coupling_eV": 1.11, "valence_top_at": "zone-boundary point k = (0.5, 0.5, 0)", "conduction_bottom_at": "near k = (0, 0.83, 0)", "valence_spin_splitting_meV": 0, "valence_spin_splitting_coefficient_α_eV_Å": 0, "conduction_spin_splitting_meV": 0, "conduction_spin_splitting_coefficient_α_eV_Å": 0}, "ground_state": {"method": "r²SCAN", "program": "dft", "energy_above_hull_meV_per_atom": 38, "magnetic_order": "none"}, "notes_on_the_results": {"notes": ["Without the coupling, neither edge is a threefold level that lies clear of the other bands, so no split-off energy is given."]}, "run_times": {"this_property": ["r²SCAN+SOC single point with band energies (12 atoms, 81 k-points, with a search for the band edges over many further k-points): 12 s on 16 vCPUs (Intel Xeon)."]}}